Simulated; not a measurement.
{"formula": "Tb3OsO7", "space_group": "Cmcm", "property": "orbital make-up of the electronic states", "method": {"name": "r²SCAN, with Löwdin's projections of the states", "program": "our DFT code", "known_error": "In our tests on 61 crystals, our DFT code and VASP agreed within 0.05 eV on a centre and 1 point on a share nine times in ten, but another choice of orbitals often changes a share by 10 to 60% of itself, and typically moves a centre by 0.1 eV, or by 0.3 for an early metal's d and 0.7 for a metal's p."}, "notes": ["Our DFT code projects the states on free atoms' orbitals, made orthogonal by Löwdin's method, and our own script averages over energy, so counts and shares are approximate.", "A shell's centre is the mean energy of the middle 80% of its filled states, over all its element's atoms, and its marks are the means around their 10% and 90% points. Its count includes its share of the bonds, so a formally empty shell has one too.", "What a shell has below the lowest energy that is counted, as in the 2s bands of N, O and F, is left out, so its count can be short.", "Energies are from the valence-band top, and states are counted down to −12 eV. A shell may have gaps between its marks, so its centre is a mean and needn't be a level. Weight in a distant band can pull a mark far out, and the centre too.", "The shares of the highest filled and the lowest empty state are means over any states that are degenerate with them. Those within 0.3 eV can differ, since a flatter band nearby can outweigh that state.", "The rest of the states lies in shells that aren't named, such as most elements' outer s, or in no orbital, as between the atoms. Most metals' empty p shells aren't projected on, so their neighbours' counts and shares take in part of that weight.", "The d shell of Tb is wide enough to take in part of the neighbours' states, so its weight in the filled states can be too high.", "These states are calculated without spin–orbit coupling, which would split Os 5d.", "The remaining notes are on the crystal's structure and ground state.", "Tb is calculated as trivalent, with its 4f electrons held in the core, so their moment and levels are left out. Its PAW file is pslibrary's, regenerated with an added f projector that was set by agreement with VASP.", "Tb's filled 4f level can really lie above the anions' bands, and narrow the gap greatly.", "With spin–orbit coupling a gap in r²SCAN is usually too narrow, so it needn't be nearer the real one than the gap without.", "The ground state's values with spin–orbit coupling are our DFT code's without it, plus the changes that VASP finds in r²SCAN, since our DFT code can't add it with our PAW files that hold 4f electrons in the core.", "The magnetic orders were compared without spin–orbit coupling, which is strong on Os, and can change which is lowest.", "r²SCAN can choose the wrong magnetic order, or give one to a crystal that really has none."], "caution": "The crystal's structure or ground state is in some doubt; see the notes after the results.", "values": {"filled_shells": {"Tb 5d": {"electrons_per_atom": 1.2, "centre_eV": -3.51, "lower_mark_eV": -5.7, "upper_mark_eV": -1.8}, "Os 5d": {"electrons_per_atom": 5.2, "centre_eV": -4.33, "lower_mark_eV": -7.1, "upper_mark_eV": -0.2}, "O 2p": {"electrons_per_atom": 4.9, "centre_eV": -3.2, "lower_mark_eV": -6.0, "upper_mark_eV": -1.5}}, "shares_within_0.3_eV_of_the_valence_band_top_percent": {"O 2p": 47, "Os 5d": 46, "Tb 5d": 4, "the rest": 3}, "shares_within_0.3_eV_of_the_conduction_band_bottom_percent": {"Os 5d": 67, "O 2p": 25, "Tb 5d": 5, "the rest": 4}, "shares_of_the_highest_filled_state_percent": {"O 2p": 49, "Os 5d": 44, "Tb 5d": 4, "the rest": 3}, "shares_of_the_lowest_empty_state_percent": {"Os 5d": 70, "O 2p": 19, "Tb 5d": 5, "the rest": 5}}, "structure": {"cell": {"a": 10.518, "b": 7.318, "c": 7.378}, "sites": [["Tb", "4a", 0, 0, 0], ["Tb", "8g", 0.2268, 0.2943, 0.25], ["Os", "4b", 0, 0.5, 0], ["O", "4c", 0, 0.4207, 0.25], ["O", "8g", 0.1329, 0.023, 0.25], ["O", "16h", 0.1274, 0.308, 0.5358]], "relaxed_in": "r²SCAN", "starting_structure": "a calculated one from the Materials Project"}, "ground_state": {"method": "r²SCAN", "program": "our DFT code", "energy_above_hull_meV_per_atom": 0, "magnetic_order_without_4f_moments": "antiferromagnetic"}, "notes_on_the_results": {"notes": ["The remaining notes are on the crystal's structure and ground state.", "The ground state's band edges weren't searched for again with spin–orbit coupling, so its gap with that may be too wide.", "Without a U, the gap in r²SCAN of a compound with moments on an open d shell can be several times too narrow."]}, "run_times": {"this_property": ["Our DFT code, r²SCAN single point with density of states (44 atoms, 48 k-points, 360-point k-mesh for the density of states, spin-polarised): 5.5 min on 16 vCPUs (AMD EPYC)."]}}